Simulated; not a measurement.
{"formula": "ZrCoPdAl", "space_group": "F-43m", "property": "relaxed structure and formation energy", "method": {"name": "r²SCAN", "program": "dft", "known_error": "On magnetic metals in our tests, it missed measured formation enthalpies by 0.08 eV per atom and volumes by 2% on average. Its competing phases and elements may have used any of our builds. Put on one zero, their energies agreed within 0.13 meV per atom in nine of ten, but about one magnetic run in fifty ended in another state."}, "notes": ["A learned potential took the relaxation's first steps, and DFT finished it. No distortion of lower symmetry was looked for, except any that an order of spins or orbitals brings, so the crystal may be unstable against one.", "The hull is built from a list of measured and predicted phases of these elements, in the same method. Most of those were relaxed by a learned potential and then loosely by DFT, which in a few left the potential's cell as it was.", "In our tests the cohesive energies of 22 transition metals missed by 0.4 eV per atom on average, and a compound carries its elements' errors in proportion.", "The states at the Fermi level are averaged over about 0.1 eV.", "Our list of phases has no other structure of this formula, so none was compared.", "r²SCAN puts the magnetic metals Cr, Fe and Co too low in energy beside many of their compounds, so one that has been made can seem unstable, most of all where that element is among its competing phases. In our tests, the formation energies of CoSb, Co₂P, Zr₂Co, HfCo₂, FeGe, FeSi and Cr₃Si lay about 0.1 to 0.2 eV per atom above measured ones, but those of Pt's alloys with Cr or Fe (CrPt₃, FePt, FePt₃ and Fe₃Pt) lay about as far below.", "r²SCAN can give a metal moments that are too large, or that the real one lacks, and can choose the wrong order."], "caution": "Some of these results are doubtful; see the notes after them.", "structure": {"cell": {"a": 6.292}, "sites": [["Zr", "4a", 0, 0, 0], ["Co", "4c", 0.25, 0.25, 0.25], ["Pd", "4d", 0.75, 0.75, 0.75], ["Al", "4b", 0.5, 0.5, 0.5]], "relaxed_in": "r²SCAN", "before_relaxation": {"source": "a calculated one from the Open Quantum Materials Database", "space_group": "F-43m", "cell": {"a": 6.292}, "sites": [["Zr", "4a", 0, 0, 0], ["Co", "4c", 0.25, 0.25, 0.25], ["Pd", "4d", 0.75, 0.75, 0.75], ["Al", "4b", 0.5, 0.5, 0.5]]}}, "values": {"formation_energy_eV_per_atom": -0.651, "energy_above_hull_meV_per_atom": 33, "cohesive_energy_eV_per_atom": 5.18, "band_gap_eV": 0.0, "states_at_fermi_level_per_eV_per_atom": 0.35, "unenhanced_sommerfeld_coefficient_mJ_per_K2_per_mol_of_atoms": 0.83, "density_g_per_cm3": 7.56, "volume_Å3_per_atom": 15.57, "magnetic_order": "antiferromagnetic", "kind_of_order_is_decided_in_this_method": true, "net_moment_μB_per_formula_unit": 0.0, "dimensions_of_bonding": 3, "is_polar": false, "nearest_neighbours_Å": {"Co–Al": 2.72, "Pd–Al": 2.72, "Zr–Co": 2.72}, "neighbours": {"Zr": "4 Co at 2.72 Å, 4 Pd at 2.72 Å and 6 Al at 3.15 Å", "Co": "4 Zr at 2.72 Å, 4 Al at 2.72 Å and 6 Pd at 3.15 Å", "Pd": "4 Al at 2.72 Å, 4 Zr at 2.72 Å and 6 Co at 3.15 Å", "Al": "4 Co at 2.72 Å, 4 Pd at 2.72 Å and 6 Zr at 3.15 Å"}, "lowest_mixture_of_other_formulas": [{"formula": "Co2ZrAl", "space_group": "Fm-3m", "share_of_atoms": 0.5, "formation_energy_eV_per_atom": -0.513, "structure_is_from": "the Materials Project"}, {"formula": "Pd2ZrAl", "space_group": "P6_3/mmc", "share_of_atoms": 0.5, "formation_energy_eV_per_atom": -0.855, "structure_is_from": "OQMD"}], "energy_above_that_mixture_meV_per_atom": 33}, "notes_on_the_results": {"notes": ["The formation energy is relative to ω-Zr (lower in r²SCAN than its usual form), ferromagnetic fcc Co (lower in r²SCAN than its usual form), fcc Pd (ferromagnetic in r²SCAN, unlike the real metal; the moments lower that metal by about 10 meV per Pd atom) and fcc Al.", "In its magnetic order, a distortion strains the crystal by up to 0.2%, which is averaged out in the structure that is given."]}, "run_times": {"relaxation_and_ground_state": ["The learned potential PET-OMat, first guess at the structure, which DFT may not use (4 atoms): 6 s on 4 vCPUs (AMD EPYC).", "r²SCAN single point, 7 runs: from 4 s (4 atoms, 9×9×9 k-mesh, light settings) to 25 s (8 atoms, 512 k-points, spin-polarised, light settings) on 4 vCPUs (Intel Xeon), summing to 86 s.", "r²SCAN single point, 3 runs (spin-polarised): from 16 s (16 atoms, 256 k-points, light settings) to 44 s (16 atoms, 864 k-points) on 16 vCPUs (Intel Xeon), summing to 87 s.", "r²SCAN relaxation (4 atoms, 9×9×9 k-mesh, spin-polarised, 5 steps): 14 s on 4 vCPUs (Intel Xeon).", "r²SCAN relaxation, 3 runs (spin-polarised): from 11 s (4 atoms, 15×15×15 k-mesh, 3 steps) to 37 s (16 atoms, 147 k-points, 5 steps) on 16 vCPUs, summing to 76 s.", "r²SCAN single point with band energies (8 atoms, 1,728 k-points, bands at 186 k-points, spin-polarised): 76 s on 16 vCPUs (Intel Xeon).", "Together these used 71 vCPU-minutes."]}}